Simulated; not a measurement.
{"formula": "MnInSn2Se5", "space_group": "Cmc2_1", "property": "orbital make-up of the electronic states", "method": {"name": "r²SCAN+rVV10, with Löwdin's projections of the states", "program": "our DFT code", "known_error": "In our tests on 61 crystals, our DFT code and VASP agreed within 0.05 eV on a centre and 1 point on a share nine times in ten, but another choice of orbitals often changes a share by 10 to 60% of itself, and typically moves a centre by 0.1 eV, or by 0.3 for an early metal's d and 0.7 for a metal's p."}, "notes": ["Our DFT code projects the states on free atoms' orbitals, made orthogonal by Löwdin's method, and our own script averages over energy, so counts and shares are approximate.", "A shell's centre is the mean energy of the middle 80% of its filled states, over all its element's atoms, and its marks are the means around their 10% and 90% points. Its count includes its share of the bonds, so a formally empty shell has one too.", "Energies are from the Fermi level, and states are counted down to −12 eV, or −17 for In 5s, In 5p, Sn 5s, Sn 5p and Se 4p. A shell may have gaps between its marks, so its centre is a mean and needn't be a level. Weight in a distant band can pull a mark far out, and the centre too.", "Densities of states are of both spins, and are converged to about 5%, except beside narrow peaks and in dips. Those at the Fermi level are averaged over about 0.1 eV, so beside a steep edge they take in its tail.", "The rest of the states lies in shells that aren't named, such as most elements' outer s, or in no orbital, as between the atoms. Most metals' empty p shells aren't projected on, so their neighbours' counts and shares take in part of that weight.", "These states are calculated without spin–orbit coupling, which would split In 5p, Se 4p and Sn 5p.", "The remaining notes are on the crystal's structure and ground state.", "Without a U, r²SCAN+rVV10 can turn an insulating sulfide or selenide with moments into a metal, as r²SCAN did GaV₄S₈ in our tests, though most such metals had no gap in HSE06 either.", "r²SCAN+rVV10 can give a metal moments that are too large, or that the real one lacks, and can choose the wrong order."], "values": {"filled_shells": {"Mn 3d": {"electrons_per_atom": 5.3, "centre_eV": -3.39, "lower_mark_eV": -4.4, "upper_mark_eV": -1.6}, "In 5s": {"electrons_per_atom": 1.0, "centre_eV": -6.81, "lower_mark_eV": -13.6, "upper_mark_eV": -4.0}, "In 5p": {"electrons_per_atom": 1.7, "centre_eV": null, "lower_mark_eV": null, "upper_mark_eV": -2.0}, "Sn 5s": {"electrons_per_atom": 1.8, "centre_eV": -5.82, "lower_mark_eV": -8.8, "upper_mark_eV": -1.1}, "Sn 5p": {"electrons_per_atom": 1.8, "centre_eV": null, "lower_mark_eV": null, "upper_mark_eV": -1.1}, "Se 4p": {"electrons_per_atom": 4.6, "centre_eV": -2.86, "lower_mark_eV": -5.6, "upper_mark_eV": -1.1}}, "states_at_the_fermi_level_per_eV_per_atom": 0.15, "mean_states_per_eV_per_atom_in_ranges_from_the_fermi_level": {"−1.5 to 0 eV": 0.43, "−0.3 to 0 eV": 0.16, "0 to 0.3 eV": 0.16, "0 to 1.5 eV": 0.088}, "shares_at_the_fermi_level_percent": {"Se 4p": 64, "Mn 3d": 13, "Sn 5s": 11, "Sn 5p": 7, "the rest": 3}, "states_at_the_fermi_level_per_eV_per_atom_of_its_element": {"Mn 3d": 0.17, "In 5s": 0.003, "In 5p": 0.006, "Sn 5s": 0.075, "Sn 5p": 0.048, "Se 4p": 0.17}}, "structure": {"cell": {"a": 3.887, "b": 19.198, "c": 12.752}, "sites": [["Mn", "4a", 0, 0.2254, 0], ["In", "4a", 0, 0.4279, 0.4377], ["Sn", "4a", 0, 0.0987, 0.2608], ["Sn", "4a", 0, 0.1367, 0.6375], ["Se", "4a", 0, 0.0354, 0.0564], ["Se", "4a", 0, 0.2846, 0.6318], ["Se", "4a", 0, 0.3002, 0.3717], ["Se", "4a", 0, 0.3592, 0.9887], ["Se", "4a", 0, 0.4966, 0.2643]], "relaxed_in": "r²SCAN+rVV10", "starting_structure": "a calculated one from the Alexandria database"}, "ground_state": {"method": "r²SCAN+rVV10", "program": "our DFT code", "energy_above_hull_meV_per_atom": 69, "magnetic_order": "ferromagnetic"}, "notes_on_the_results": {"notes": ["Part of In 5p lies far down, among the s bands, which pull its lower mark down to −13.4 eV, and can pull its centre too, which comes out at −6.05 eV, so neither is given as a value.", "Part of Sn 5p lies far down, among the s bands, which pull its lower mark down to −12.0 eV, and can pull its centre too, which comes out at −3.78 eV, so neither is given as a value.", "Within 1.5 eV of the Fermi level the density of states, per eV and atom and averaged over about 0.1 eV, is highest (0.85) at the lower end of that range. Unaveraged, it is under 0.002, as in a gap or a very light band, from about +0.78 to +1.33 eV."]}, "run_times": {"this_property": ["Our DFT code, r²SCAN+rVV10 single point with density of states (18 atoms, 243 k-points, 1,734-point k-mesh for the density of states, spin-polarised): 9.4 min on 16 vCPUs (AMD EPYC)."]}}